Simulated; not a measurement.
{"formula": "Ca2PdIn6", "space_group": "P-3m1", "property": "relaxed structure and formation energy", "method": {"name": "r²SCAN", "program": "dft", "known_error": "On alloys and other crystals with few anions or none in our tests, it missed measured formation enthalpies by 0.05 eV per atom and volumes by 1.5% on average. Its competing phases and elements may have used any of our builds. Put on one zero, their energies agreed within 0.13 meV per atom in nine of ten, but about one magnetic run in fifty ended in another state."}, "notes": ["A learned potential took the relaxation's first steps, and DFT finished it. No distortion of lower symmetry was looked for, except any that an order of spins or orbitals brings, so the crystal may be unstable against one.", "The hull is built from a list of measured and predicted phases of these elements, in the same method. Most of those were relaxed by a learned potential and then loosely by DFT, which in a few left the potential's cell as it was.", "In our tests the cohesive energies of 22 transition metals missed by 0.4 eV per atom on average, and a compound carries its elements' errors in proportion.", "The states at the Fermi level are averaged over about 0.1 eV.", "The formation energy is relative to fcc Ca, fcc Pd (ferromagnetic in r²SCAN, unlike the real metal; the moments lower that metal by about 10 meV per Pd atom) and tetragonal In.", "Our list of phases has no other structure of this formula, so none was compared."], "values": {"formation_energy_eV_per_atom": -0.473, "energy_above_hull_meV_per_atom": 86, "cohesive_energy_eV_per_atom": 2.99, "band_gap_eV": 0.0, "states_at_fermi_level_per_eV_per_atom": 0.44, "unenhanced_sommerfeld_coefficient_mJ_per_K2_per_mol_of_atoms": 1.03, "density_g_per_cm3": 6.5, "volume_Å3_per_atom": 24.85, "magnetic_order": "none", "dimensions_of_bonding": 3, "is_polar": false, "nearest_neighbours_Å": {"Pd–In": 2.75, "Ca–In": 3.36}, "neighbours": {"Ca": "12 In (6 at 3.36, 3 at 3.39 and 3 at 3.90 Å) and 3 Pd at 3.79 Å", "Pd": "6 In at 2.75 Å and 6 Ca at 3.79 Å [distorted icosahedron]", "In": "1 Pd at 2.75 Å, 6 In (2 at 3.06, 2 at 3.08 and 2 at 3.29 Å) and 4 Ca (2 at 3.36, 1 at 3.39 and 1 at 3.90 Å)"}, "lowest_mixture_of_other_formulas": [{"formula": "CaIn2", "space_group": "P6_3/mmc", "share_of_atoms": 0.667, "formation_energy_eV_per_atom": -0.594, "structure_is_from": "the Materials Project"}, {"formula": "Pd3In7", "space_group": "Im-3m", "share_of_atoms": 0.222, "formation_energy_eV_per_atom": -0.458, "structure_is_from": "the Materials Project"}, {"formula": "Pd2In3", "space_group": "P-3m1", "share_of_atoms": 0.111, "formation_energy_eV_per_atom": -0.556, "structure_is_from": "the Materials Project"}], "energy_above_that_mixture_meV_per_atom": 86}, "structure": {"cell": {"a": 6.372, "c": 6.361}, "sites": [["Ca", "2d", "1/3", "2/3", 0.1428], ["Pd", "1a", 0, 0, 0], ["In", "6i", 0.1723, 0.8277, 0.6887]], "relaxed_in": "r²SCAN", "before_relaxation": {"source": "a calculated one from the Alexandria database", "space_group": "P-3m1", "cell": {"a": 6.586, "c": 6.112}, "sites": [["Ca", "2d", "1/3", "2/3", 0.1683], ["Pd", "1a", 0, 0, 0], ["In", "6i", 0.1749, 0.8251, 0.6925]]}}, "notes_on_the_results": {"notes": ["No moments survive from a start with parallel spins."]}, "run_times": {"relaxation_and_ground_state": ["The learned potential PET-MAD, first guess at the structure, which DFT may not use (9 atoms): 14 s on 4 vCPUs (AMD EPYC).", "r²SCAN single point, 4 runs (9 atoms): from 9 s (180 k-points, light settings) to 14 s (180 k-points, spin-polarised, light settings) on 4 vCPUs (AMD EPYC), summing to 45 s.", "r²SCAN relaxation, 2 runs (9 atoms): 11 s (180 k-points, 6 steps) and 14 s (486 k-points, 5 steps) on 16 vCPUs (AMD EPYC).", "r²SCAN single point with band energies (9 atoms, 180 k-points, bands at 143 k-points): 13 s on 16 vCPUs (AMD EPYC).", "Together these used 14 vCPU-minutes."]}}